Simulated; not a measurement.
{"formula": "HfZrN", "space_group": "P3m1", "property": "electric field gradients and quadrupole couplings", "method": {"name": "r²SCAN", "program": "dft", "known_error": "In our tests on 74 crystals, none a known magnet or with a U, 83 quadrupole couplings lay typically 10% from the measured ones, but small ones can be far off, and in four salts with nearly degenerate d orbitals Fe's Mössbauer splittings were mostly 1.6 to 3 times too large."}, "notes": ["The gradients are for atoms at rest. Vzz is the tensor's principal value of largest size. A coupling is the size of eQVzz/h, for the isotope's tabulated quadrupole moment Q (Stone, IAEA, INDC(NDS)-0833, 2021).", "Spin–orbit coupling is left out, which can move the gradients at and beside Hf. In our tests it moved some heavy elements' by next to nothing, and Bi's in Bi₂Se₃ by over half.", "The gradients are those of the magnetic state, whose order, uneven filling of the orbitals or slight distortion can give a site a gradient or an asymmetry that the structure's symmetry forbids. Where it makes a site's atoms differ, the largest is given. An NQR line leaves out the hyperfine field of that order, which would split it."], "caution": "Some of these results are doubtful; see the notes after them.", "structure": {"cell": {"a": 3.255, "c": 5.215}, "sites": [["Hf", "1a", 0, 0, 0], ["Zr", "1b", "1/3", "2/3", 0.4882], ["N", "1c", "2/3", "1/3", 0.2364]], "relaxed_in": "r²SCAN", "starting_structure": "a calculated one from the Alexandria database"}, "values": {"sites": {"Hf": {"Vzz_1e21_V_per_m2": -1.74, "asymmetry": 0.0, "isotope": "177Hf", "quadrupole_coupling_size_MHz": 141, "highest_NQR_line_MHz": 30.3}, "Zr": {"Vzz_1e21_V_per_m2": -0.96, "asymmetry": 0.0, "isotope": "91Zr", "quadrupole_coupling_size_MHz": 4.09, "highest_NQR_line_MHz": 1.23}, "N": {"Vzz_1e21_V_per_m2": -0.37, "asymmetry": 0.0, "Vzz_axis": "along c", "isotope": "14N", "quadrupole_coupling_size_MHz": 0.181, "highest_NQR_line_MHz": 0.136}}}, "ground_state": {"method": "r²SCAN", "program": "dft", "energy_above_hull_meV_per_atom": 20, "magnetic_order": "ferromagnetic", "kind_of_order_is_decided_in_this_method": false}, "notes_on_the_results": {"notes": ["By Löwdin's projections, N's p orbital along the axis of Vzz holds 1.40 electrons, and the two across it 1.40 each on average. These counts move charge from anions to cations, so they compare only between sites with like neighbours, and to about 0.03 electron. In our tests an imbalance of under 0.2 electron followed the gradient poorly.", "At Hf and Zr, a coarser mesh of k-points may change the gradient by up to a quarter, or by 0.04 × 10²¹ V/m² where it is small.", "The remaining notes are on the crystal's structure and ground state.", "DFT often gives a metal weak moments that the real one lacks, so this one's may not be real."]}, "run_times": {"this_property": ["r²SCAN single point with electric field gradients, 2 runs (3 atoms, spin-polarised): 47 s (10,000 k-points) and 2.1 min (25,432 k-points) on 16 vCPUs (AMD EPYC).", "r²SCAN single point (3 atoms, 5,200 k-points, spin-polarised): 1.9 min on 4 vCPUs (AMD EPYC).", "Together these used 54 vCPU-minutes."]}}